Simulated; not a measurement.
{"formula": "Mo", "space_group": "Im-3m", "property": "vacancy", "of": {"defect": "Mo vacancy", "charge": 0}, "method": {"name": "r²SCAN supercell, relaxed in a fixed cell", "program": "dft", "known_error": "In 25 pure metals the vacancy's energy was 0.3 eV from the measured one on average and up to 1.1 eV off; no alloy or metallic compound was checked, and of magnetic compounds only two oxides, whose O vacancies were 0.3 and 0.9 eV too high."}, "notes": ["It is in a supercell of 54 atoms that repeats every 9.5 Å."], "values": {"formation_energy_with_its_atom_put_in_its_element_eV": 3.04, "the_same_with_no_atom_moved_eV": 3.11, "element_as": "bcc Mo (space group Im-3m)", "change_of_net_moment_muB": 0.0}, "measured": ["The measured formation enthalpy of a vacancy is 3 eV, by positron annihilation (quoted from Kraftmakher's compilation).", "Measured on Mo (Im-3m): vacancy formation energy 2.9 eV (quenching).", "Measured on Mo (Im-3m): vacancy formation energy 3.2 eV (monovacancy formation enthalpy, quenching).", "Measured on Mo (bcc, Im-3m): vacancy formation energy 3.2 eV (monovacancy, quenching)."], "structure": {"cell": {"a": 3.151}, "sites": [["Mo", "2a", 0, 0, 0]], "relaxed_in": "r²SCAN", "starting_structure": "a measured one from the Crystallography Open Database"}, "ground_state": {"method": "r²SCAN", "program": "dft", "energy_above_hull_meV_per_atom": 0, "magnetic_order": "none"}, "notes_on_the_results": {"notes": ["Relaxing moves the nearest atoms: 14 Mo by 0.02 Å inwards on average.", "A learned potential (PET-OMat) gave DFT its first guess, and found no other low minimum by pushing the atoms around this vacancy."]}, "run_times": {"this_property": ["The learned potential PET-OMat, relaxations of a supercell with a vacancy (53 atoms, 1 defect position): 27 s on 16 vCPUs (AMD EPYC).", "r²SCAN relaxation in a fixed cell, 2 runs (3×3×3 k-mesh, 3 steps): 58 s (53 atoms) and 2.1 min (54 atoms) on 16 vCPUs (Intel Xeon).", "r²SCAN single point, 3 runs (53 atoms): from 48 s (3×3×3 k-mesh, spin-polarised) to 2.3 min (256 k-points) on 16 vCPUs (Intel Xeon), summing to 3.9 min.", "r²SCAN single point, 3 runs: from 1 s (1 atom, 1,458 k-points) to 45 s (53 atoms, 3×3×3 k-mesh) on 4 vCPUs (Intel Xeon), summing to 48 s.", "Together these used 2.0 vCPU-hours.", "Its runs, timed or not, include those on the perfect crystal, but not any shared ones behind its element's energy."]}}